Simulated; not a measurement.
{"formula": "Sr2Ag2Sn3", "space_group": "Cmcm", "property": "plasma frequency and Fermi velocity", "method": {"name": "r²SCAN", "program": "The DFT code and BoltzTraP2 26.3.1", "known_error": "In our tests on 28 metals, its plasma frequencies missed the measured ones by 13% in the median and were mostly too high, most of all in the magnets Fe and FeSn, at 1.7 and 2.6 times the measured."}, "notes": ["BoltzTraP2 interpolated the bands from 268 irreducible k-points. The sums over the Fermi surface are at 300 K, without spin–orbit coupling. The plasma frequency is Drude's, unscreened. All electrons are taken to have one mean free path λ, which isn't calculated. Correlations that make electrons heavier are left out."], "values": {"plasma_frequency_eV": 3.22, "rms_fermi_velocity_1e5_m_per_s": 5.42, "resistivity_times_mean_free_path_1e-16_ohm_m2": 28.4, "lowest_plasma_frequency_eV": 2.38, "highest_plasma_frequency_eV": 4.06, "resistivity_times_mean_free_path_along_best_axis_1e-16_ohm_m2": 18.0, "resistivity_times_mean_free_path_along_worst_axis_1e-16_ohm_m2": 47.6}, "structure": {"cell": {"a": 4.856, "b": 20.894, "c": 7.629}, "sites": [["Sr", "4c", 0, 0.0558, 0.25], ["Sr", "4c", 0, 0.8388, 0.25], ["Ag", "8f", 0, 0.3094, 0.5608], ["Sn", "4c", 0, 0.2244, 0.25], ["Sn", "8f", 0, 0.4366, 0.0655]], "relaxed_in": "r²SCAN", "starting_structure": "a calculated one from the Alexandria database"}, "ground_state": {"method": "r²SCAN", "program": "dft", "energy_above_hull_meV_per_atom": 9, "magnetic_order": "none"}, "notes_on_the_results": {"notes": ["The plasma frequency is 4.06 eV along a, 2.98 along b and 2.38 along c, with a root mean square of 3.22. On their own k-mesh, these sums have 0.37 states per eV and atom at the Fermi level.", "The resistivity times λ is 18.0 × 10⁻¹⁶ Ω m² along a, 34.2 along b and 47.6 along c, with a harmonic mean of 28.4."]}, "run_times": {"this_property": ["r²SCAN single point with band energies, 5 runs (14 atoms, 135 k-points): from 13 s (bands at 42 k-points) to 43 s (bands at 320 k-points) on 16 vCPUs, summing to 2.2 min.", "BoltzTraP2, band interpolation and Boltzmann transport, 3 runs (14 atoms, 6 bands): from 8 s (42 irreducible k-points) to 9 s (268 irreducible k-points) on 4 vCPUs (AMD EPYC), summing to 26 s.", "Together these used 37 vCPU-minutes."]}}